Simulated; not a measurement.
{"material": "Ba(110) on KBr(110) (rock salt structure)", "family": "metal films on oxides and halides", "design": {"metal": "Ba(110)", "substrate": "KBr(110)"}, "interface": "Ba(110) on KBr(110) (rock salt structure)", "metal_structure": "bcc", "model": "A clean film on a clean face, at 0 K. It is strained to a common cell with at least six of its atoms to a layer, and never to a smaller one or a multiple of that, even where the two lattices match, so it usually meets the face at many different sites. The work of adhesion is the work to part them, or twice the metal's surface energy if that is less. The contact angle follows from it by the Young–Dupré equation.", "method": "r²SCAN+rVV10 with PAW at 450 eV, in the DFT code. The learned potential PET-MAD searched for the face's reconstruction and the film's placing, and DFT relaxed the lowest that it found, with the ceramic's lower half held and the film's outer layers rigid. There is no dipole correction. Each material's crystal and surface energy, and an insulator's band edges, were calculated once beforehand, and aren't among this design's timed runs.", "check_against_measurements": {"summary": "The work of adhesion was compared with published wetting, mostly read at second hand (Harding 1970, Ogino 1973, Li 1992, Gladkikh 2015, and others). Nearly all is of liquid drops, whose works were divided by 0.78, the median ratio of the liquids' measured tensions to the calculated surface energies. On 46 pairs, changes were 0.73 J/m² off, against 0.84 for predicting none, but changes of substrate alone were no better than predicting none, and Fe, Co and Ni on silica came out about 1 J/m² too low. So the least change is supported only for a change of metal. A single contact angle, fitted to all pairs, does better, at 0.60. Pairs that reacted in the laboratory were left out, though some are allowed here, such as Ti on MgO. The angle was not scored, and the height and the barrier are unchecked. Three pairs that were found later, on Y₂O₃ and BaTiO₃, were missed by 0.4 to 0.6 J/m², and leave those figures nearly as they are. Only 16 of the listed crystals were compared, so the rest are unchecked, as are films of Sb, Bi and compounds.", "properties": {"work of adhesion": {"bar": "missed, with an error in a change of 0.73 J/m² where at most 0.45 was allowed, and 73% of signs right where 80% were needed", "least_change_taken_as_resolved": "0.8 J/m²"}}, "failed": {"a work of adhesion's change between two substrates": "an error in a change of 0.68 J/m², against a bar of 0.45 and 0.60 for predicting no change"}}, "warnings": ["A barrier below about 1 eV may be no barrier at all, since r²SCAN's Fermi level stops near its own conduction edge, which lies up to 0.8 eV below HSE06's."], "work_of_adhesion_J_per_m2": 0.36, "work_to_part_J_per_m2": 0.36, "work_to_part_before_sides_relax_J_per_m2": 0.44, "work_to_part_by_PET_MAD_J_per_m2": 0.33, "given_back_as_sides_relax_J_per_m2": {"film": 0.06, "ceramic": 0.02}, "contact_angle_degrees": 96, "metal_surface_energy_J_per_m2": 0.4, "ceramic_surface_energy_mean_of_both_faces_J_per_m2": 0.32, "first_layer_above_highest_ceramic_atom_angstrom": 3.06, "first_layer_to_nearest_ceramic_atom": {"Ba–Br": {"least_angstrom": 3.29, "mean_angstrom": 3.93, "film_atoms": 7, "film_atoms_near_the_least": 3, "near_means_within_angstrom": 0.35}, "Ba–K": {"least_angstrom": 4.02, "mean_angstrom": 4.27, "film_atoms": 7, "film_atoms_near_the_least": 4, "near_means_within_angstrom": 0.35}}, "in_the_top_angstrom_of_a_cell_of_the_bare_face": "1 Br and 1 K", "area_angstrom2": 120.9, "film_principal_strains": [0.0342, -0.059], "angle_as_laid_between_film_shortest_in_plane_bond_and_face_shortest_repeat_degrees": 25.2, "k_mesh": [3, 2, 1], "electron_barrier_with_HSE06_edges_eV": 0.59, "ceramic_HSE06_gap_on_its_mesh_eV": 5.69, "barrier_range_over_the_middle_atoms_eV": 0.52, "barrier_definition": "The bulk's HSE06 conduction edge, lined up on the electrostatic potential at the slab's middle atoms, less the slab's r²SCAN+rVV10 Fermi level. The range is the span of those atoms' line-ups. That span is between single sites of a thin, relaxed slab, and isn't the mean's error. In 173 test designs the innermost atoms alone moved the mean by at most about 0.25 eV.", "bulk_HSE06_and_r2SCAN_edges_seconds_on_16_CPUs": 6, "crystals": ["KBr is indexed in Fm-3m, with a = 6.537 Å, as DFT relaxed it. It started from the Crystallography Open Database's entry 9008650, which PET-MAD relaxed first."], "structure_relaxed_by_PET_MAD": {"cell_angstrom": [[4.622, 6.537, 0.0], [-13.866, 6.537, 0.0], [0.0, 0.0, 32.122]], "elements": ["Br", "Br", "Br", "Br", "K", "K", "K", "K", "Br", "Br", "Br", "Br", "K", "K", "K", "K", "Br", "Br", "Br", "Br", "K", "K", "K", "K", "Br", "Br", "Br", "Br", "K", "K", "K", "K", "Ba", "Ba", "Ba", "Ba", "Ba", "Ba", "Ba", "Ba", "Ba", "Ba", "Ba", "Ba", "Ba", "Ba", "Ba", "Ba", "Ba", "Ba", "Ba", "Ba", "Ba", "Ba", "Ba", "Ba", "Ba", "Ba", "Ba", "Ba"], "positions_angstrom": [[-9.24, 9.803, 5.5], [-4.618, 9.803, 5.5], [0.005, 3.266, 5.5], [-4.618, 3.266, 5.5], [-9.247, 6.532, 5.529], [-4.625, 6.532, 5.529], [-9.247, 13.068, 5.529], [-0.003, 6.532, 5.529], [-6.933, 6.537, 7.754], [-2.311, 6.537, 7.754], [-11.555, 6.537, 7.754], [2.311, 6.537, 7.754], [-6.933, 9.805, 7.754], [-6.933, 3.268, 7.754], [2.311, 3.268, 7.754], [-2.311, 3.268, 7.754], [-9.245, 9.814, 10.17], [-4.607, 9.833, 10.13], [-0.022, 3.26, 10.126], [-4.622, 3.282, 10.129], [-9.222, 6.568, 10.076], [-4.597, 6.57, 10.113], [-0.027, -0.01, 10.082], [-0.009, 6.527, 10.105], [-6.6, 6.653, 13.015], [-2.284, 6.568, 12.714], [-11.559, 6.569, 12.374], [2.012, 6.485, 12.979], [-6.886, 9.93, 12.364], [-2.3, 9.892, 12.313], [-11.601, 9.741, 12.354], [-2.314, 3.239, 12.32], [-0.258, 7.398, 15.375], [-3.61, 10.355, 16.324], [-6.875, 13.144, 15.682], [-10.149, 15.945, 16.332], [0.337, 12.332, 15.373], [-7.571, 8.307, 15.957], [-10.793, 11.434, 15.922], [-0.568, 5.334, 19.47], [-3.953, 7.878, 19.457], [-7.189, 10.833, 19.439], [-10.495, 13.57, 19.557], [0.046, 9.875, 19.273], [-3.275, 12.724, 19.57], [-6.589, 15.476, 19.442], [-0.284, 7.555, 23.081], [-3.586, 10.356, 23.081], [-6.887, 13.158, 23.081], [-10.189, 15.959, 23.081], [0.376, 12.224, 23.081], [-7.548, 8.489, 23.081], [-10.849, 11.29, 23.081], [-0.615, 5.22, 26.622], [-3.916, 8.022, 26.622], [-7.218, 10.823, 26.622], [-10.519, 13.625, 26.622], [0.046, 9.889, 26.622], [-3.256, 12.691, 26.622], [-6.557, 15.492, 26.622]]}, "structure_relaxed_by_DFT": {"cell_angstrom": [[4.622, 6.537, 0.0], [-13.866, 6.537, 0.0], [0.0, 0.0, 32.122]], "elements": ["Br", "Br", "Br", "Br", "K", "K", "K", "K", "Br", "Br", "Br", "Br", "K", "K", "K", "K", "Br", "Br", "Br", "Br", "K", "K", "K", "K", "Br", "Br", "Br", "Br", "K", "K", "K", "K", "Ba", "Ba", "Ba", "Ba", "Ba", "Ba", "Ba", "Ba", "Ba", "Ba", "Ba", "Ba", "Ba", "Ba", "Ba", "Ba", "Ba", "Ba", "Ba", "Ba", "Ba", "Ba", "Ba", "Ba", "Ba", "Ba", "Ba", "Ba"], "positions_angstrom": [[-9.24, 9.803, 5.5], [-4.618, 9.803, 5.5], [0.005, 3.266, 5.5], [-4.618, 3.266, 5.5], [-9.247, 6.532, 5.529], [-4.625, 6.532, 5.529], [-9.247, 13.068, 5.529], [-0.003, 6.532, 5.529], [-6.933, 6.537, 7.754], [-2.311, 6.537, 7.754], [-11.555, 6.537, 7.754], [2.311, 6.537, 7.754], [-6.933, 9.805, 7.754], [-6.933, 3.268, 7.754], [2.311, 3.268, 7.754], [-2.311, 3.268, 7.754], [-9.242, 9.819, 10.104], [-4.6, 9.838, 10.064], [-0.018, 3.266, 10.061], [-4.619, 3.285, 10.102], [-9.161, 6.574, 10.174], [-4.608, 6.57, 10.163], [-0.079, -0.007, 10.174], [-0.0, 6.535, 10.153], [-6.702, 6.658, 12.738], [-2.293, 6.566, 12.504], [-11.551, 6.564, 12.298], [2.119, 6.476, 12.71], [-6.881, 9.912, 12.328], [-2.33, 9.896, 12.327], [-11.607, 9.752, 12.329], [-2.278, 3.235, 12.328], [-0.227, 7.332, 15.243], [-3.613, 10.276, 16.342], [-6.888, 13.132, 15.584], [-10.174, 15.992, 16.35], [0.286, 12.384, 15.236], [-7.62, 8.275, 15.929], [-10.784, 11.467, 15.896], [-0.531, 5.379, 19.448], [-3.993, 7.827, 19.447], [-7.19, 10.842, 19.392], [-10.498, 13.594, 19.537], [0.048, 9.873, 19.143], [-3.271, 12.684, 19.537], [-6.576, 15.448, 19.386], [-0.285, 7.547, 23.069], [-3.586, 10.349, 23.069], [-6.888, 13.15, 23.069], [-10.189, 15.951, 23.069], [0.375, 12.216, 23.069], [-7.548, 8.481, 23.069], [-10.85, 11.282, 23.069], [-0.615, 5.213, 26.611], [-3.917, 8.014, 26.611], [-7.218, 10.816, 26.611], [-10.52, 13.617, 26.611], [0.045, 9.882, 26.611], [-3.256, 12.683, 26.611], [-6.558, 15.484, 26.611]]}, "notes_on_the_results": {"warnings": ["The ceramic's top, from which the height is taken, is at its highest Br, and 0.35 Å above the bare face's. Of the atoms in its outer 1 Å, 3 of 4 Br have risen by 0.12 to 0.36 Å. The rest have kept their heights within 0.1 Å."]}, "run_times": ["search of a film's placings with PET-MAD (60 atoms): 63 s on 16 vCPUs (AMD EPYC).", "r²SCAN+rVV10 relaxation of a slab, 5 runs (28 to 60 atoms): 20 to 127 s each on 16 vCPUs (AMD EPYC, Intel Xeon).", "r²SCAN+rVV10 levels of a slab (60 atoms): 52 s on 16 vCPUs (AMD EPYC)."]}